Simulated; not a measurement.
{"formula": "ZnTeO3", "space_group": "P2_1/c", "property": "electric field gradients and quadrupole couplings", "method": {"name": "r²SCAN", "program": "dft", "known_error": "In our tests on 74 crystals, 83 quadrupole couplings of various elements lay typically 10% from the measured ones, and within 25% four times in five, though small ones can be far off."}, "notes": ["The gradients are for atoms at rest. Vzz is the tensor's principal value of largest size. A coupling is the size of eQVzz/h, for the isotope's tabulated quadrupole moment Q (Stone, IAEA, INDC(NDS)-0833, 2021). A site's number counts its element's sites in the structure's order.", "Spin–orbit coupling is left out, which can move the gradients at and beside Te. In our tests it moved some heavy elements' by next to nothing, and Bi's in Bi₂Se₃ by over half.", "The remaining notes are on the crystal's structure and ground state.", "The gap in r²SCAN is typically 20 to 30% too narrow, by our tests."], "values": {"sites": {"Zn": {"Vzz_1e21_V_per_m2": 6.35, "asymmetry": 0.57, "Vzz_axis": "at 87° to its shortest bond (to O)", "isotope": "67Zn", "quadrupole_coupling_size_MHz": 18.7, "highest_NQR_line_MHz": 5.32}, "Te": {"Vzz_1e21_V_per_m2": -46.6, "asymmetry": 0.31}, "O1": {"Vzz_1e21_V_per_m2": 10.0, "asymmetry": 0.52, "isotope": "17O", "quadrupole_coupling_size_MHz": 6.2, "highest_NQR_line_MHz": 1.77}, "O2": {"Vzz_1e21_V_per_m2": 11.6, "asymmetry": 0.4, "isotope": "17O", "quadrupole_coupling_size_MHz": 7.2, "highest_NQR_line_MHz": 2.1}, "O3": {"Vzz_1e21_V_per_m2": 7.84, "asymmetry": 0.24, "isotope": "17O", "quadrupole_coupling_size_MHz": 4.85, "highest_NQR_line_MHz": 1.44}}}, "structure": {"cell": {"a": 5.342, "b": 9.188, "c": 7.646, "beta": 129.01}, "sites": [["Zn", "4e", 0.1686, 0.0413, 0.3978], ["Te", "4e", 0.3396, 0.7041, 0.6012], ["O", "4e", 0.077, 0.1415, 0.1348], ["O", "4e", 0.2042, 0.6088, 0.1178], ["O", "4e", 0.3821, 0.6335, 0.8595]], "relaxed_in": "r²SCAN", "starting_structure": "a calculated one from the Open Quantum Materials Database"}, "ground_state": {"method": "r²SCAN", "program": "dft", "energy_above_hull_meV_per_atom": 33, "magnetic_order": "none"}, "notes_on_the_results": {"notes": ["The remaining notes are on the crystal's structure and ground state.", "Another structure of this formula, a measured one (COD 1528556) in space group Pbca, lies 33 meV per atom below the crystal."]}, "run_times": {"this_property": ["r²SCAN single point with electric field gradients (20 atoms, 144 k-points): 15 s on 16 vCPUs (AMD EPYC)."]}}